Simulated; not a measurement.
{"formula": "Cu3Sb", "space_group": "Pmmn", "property": "surface energy and work function", "of": {"face": "(0 1 0)", "terminations": ["CuSb, with 2 Cu at 1.36 Å beneath it as cut", "2 Cu, with CuSb at 1.36 Å beneath it as cut"]}, "method": {"name": "r²SCAN on a slab", "program": "dft", "known_error": "In our r²SCAN tests, work functions were 0.2 eV too low on average and up to 0.7 (37 faces of 16 crystals), and five elements' mean surface energies within 21% of measurement; compounds' are untested."}, "notes": ["The surface stress is rough: in our test on one face of a metal, it went from 0.8 to 1.9 N/m with the mesh and the thickness.", "The slab's two sides differ, so its energy and stress are their means, and any pair of numbers is in the order of the terminations.", "The slab is bare and stoichiometric. A learned potential (PET-OMat) chose its cut and starting positions, from which r²SCAN relaxed it, with its middle held. A reconstruction may have been missed, and no other thickness was tried.", "The values leave out spin–orbit coupling.", "The remaining notes are on the crystal's structure and ground state.", "A real form can lie above another if it is made at high pressure or temperature. DFT can also misrank two forms, as r²SCAN puts rutile above anatase, and hcp Co above bcc."], "caution": "Some of these results are doubtful; see the notes after them.", "values": {"mean_surface_energy_J_per_m2": 0.43, "work_function_eV": [4.75, 4.76], "mean_tensile_surface_stress_averaged_over_directions_N_per_m": 3.2, "outer_atoms_move_out_from_slab_middle_A": [{"Cu": -0.37, "Sb": 0.3}, {"Cu": -1.36}]}, "structure": {"origin_choice": 2, "cell": {"a": 4.243, "b": 5.447, "c": 5.054}, "sites": [["Cu", "2a", 0.25, 0.25, 0.2171], ["Cu", "4e", 0.25, 0.504, 0.6452], ["Sb", "2b", 0.25, 0.75, 0.1594]], "relaxed_in": "r²SCAN", "starting_structure": "a calculated one from the Materials Project", "slab": {"atoms": 24, "thickness_A": 16.3, "surface_cell": {"a": 4.24, "b": 5.05, "gamma": 90.0}}}, "ground_state": {"method": "r²SCAN", "program": "dft", "energy_above_hull_meV_per_atom": 101, "magnetic_order": "none"}, "notes_on_the_results": {"notes": ["Relaxing forms new Cu–Cu bonds of 2.62 Å in place of severed ones.", "It moves Cu atoms by up to 2.5 Å, so the values are of a face that has rearranged, and may no longer end as it was cut.", "The cut breaks 28.0 Cu–Sb (2.72 to 2.92 Å) and 23.3 Cu–Cu (2.57 to 2.77 Å) bonds per nm², besides 4.7 Cu–Cu (3.20 Å) contacts, for the two new faces together.", "The remaining notes are on the crystal's structure and ground state.", "Another structure of this formula, one built by analogy with a form of Cu₃As, in space group I-43d, lies 11 meV per atom below the crystal."]}, "run_times": {"this_property": ["The learned potential PET-OMat, first guess at the structure, which DFT may not use (8 atoms): 12 s on 4 vCPUs (Intel Xeon).", "The learned potential PET-OMat, screening and relaxations of candidate slabs, 3 runs (at most 112 atoms): from 69 s (1 face) to 2.8 min (12 faces) on 16 vCPUs, summing to 5.3 min.", "r²SCAN relaxation in a fixed cell (24 atoms, 63 k-points, cell with vacuum, 4 steps): 55 s on 4 vCPUs (AMD EPYC 9R45).", "r²SCAN single point (24 atoms, 130 k-points, cell with vacuum): 24 s on 16 vCPUs (AMD EPYC).", "r²SCAN single point, 2 runs (8 atoms): 35 s (1,716 k-points) and 39 s (1,690 k-points) on 4 vCPUs.", "r²SCAN relaxation in a fixed cell (24 atoms, 72 k-points, cell with vacuum, 5 steps): 4.8 min on 4 vCPUs (Intel Xeon Platinum 8488C).", "r²SCAN relaxation in a fixed cell, 2 runs (24 atoms, 45 k-points, cell with vacuum): 29 s (5 steps) and 36 s (4 steps) on 16 vCPUs.", "r²SCAN single point (24 atoms, 143 k-points, cell with vacuum): 5.8 min on 4 vCPUs (Intel Xeon Platinum 8124M).", "r²SCAN single point, 3 runs: from 30 s (8 atoms, 1,872 k-points) to 50 s (24 atoms, 104 k-points, cell with vacuum) on 16 vCPUs, summing to 1.9 min.", "Together these used 3.2 vCPU-hours.", "These runs were for 4 cuts of its faces together."]}}